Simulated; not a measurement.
{"formula": "Rh2MnGe", "space_group": "P4/mmm", "property": "electric field gradients and quadrupole couplings", "method": {"name": "r²SCAN", "program": "dft", "known_error": "In our tests on 74 crystals, none a known magnet or with a U, 83 quadrupole couplings lay typically 10% from the measured ones, but small ones can be far off, and in four salts with nearly degenerate d orbitals Fe's Mössbauer splittings were mostly 1.6 to 3 times too large."}, "notes": ["The gradients are for atoms at rest. Vzz is the tensor's principal value of largest size. A coupling is the size of eQVzz/h, for the isotope's tabulated quadrupole moment Q (Stone, IAEA, INDC(NDS)-0833, 2021).", "The gradients are those of the magnetic state, whose order, uneven filling of the orbitals or slight distortion can give a site a gradient or an asymmetry that the structure's symmetry forbids. Where it makes a site's atoms differ, the largest is given. An NQR line leaves out the hyperfine field of that order, which would split it.", "The remaining notes are on the crystal's structure and ground state.", "r²SCAN can give a metal moments that are too large, or that the real one lacks, and can choose the wrong order."], "caution": "Some of these results are doubtful; see the notes after them.", "structure": {"cell": {"a": 4.159, "c": 3.21}, "sites": [["Rh", "2e", 0, 0.5, 0.5], ["Mn", "1a", 0, 0, 0], ["Ge", "1c", 0.5, 0.5, 0]], "relaxed_in": "r²SCAN", "starting_structure": "a calculated one from the Open Quantum Materials Database"}, "values": {"sites": {"Rh": {"Vzz_1e21_V_per_m2": -4.99, "asymmetry": 0.57}, "Mn": {"Vzz_1e21_V_per_m2": -3.21, "asymmetry": 0.0, "Vzz_axis": "along c", "isotope": "55Mn", "quadrupole_coupling_size_MHz": 25.6, "highest_NQR_line_MHz": 7.68}, "Ge": {"Vzz_1e21_V_per_m2": 2.15, "asymmetry": 0.0, "isotope": "73Ge", "quadrupole_coupling_size_MHz": 10.2, "highest_NQR_line_MHz": 1.7}}}, "ground_state": {"method": "r²SCAN", "program": "dft", "energy_above_hull_meV_per_atom": 62, "magnetic_order": "ferromagnetic"}, "notes_on_the_results": {"notes": ["By Löwdin's projections, Mn's d orbitals hold 5.51 electrons, and dxy + dx²−y² − (dxz + dyz)/2 − dz² is −0.05, with z along the axis of Vzz. These counts move charge from anions to cations, so they compare only between sites with like neighbours, and to about 0.03 electron. A positive imbalance makes Vzz more positive, but uneven p orbitals, which aren't counted, often outweigh it.", "At Rh and Ge, a coarser mesh of k-points may change the gradient by up to a quarter, or by 0.04 × 10²¹ V/m² where it is small.", "The remaining notes are on the crystal's structure and ground state.", "The crystal lies 62 meV per atom above another structure of this formula, one from the Materials Project in space group Fm-3m."]}, "run_times": {"this_property": ["r²SCAN single point with electric field gradients, 2 runs (4 atoms, spin-polarised): 38 s (6,800 k-points) and 63 s (17,328 k-points) on 16 vCPUs (Intel Xeon).", "r²SCAN single point (4 atoms, 3,584 k-points, spin-polarised): 1.7 min on 4 vCPUs (Intel Xeon).", "Together these used 34 vCPU-minutes."]}}